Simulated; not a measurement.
{"formula": "CsRb2Mg2Cl7", "space_group": "I4/mmm", "property": "band gap", "method": {"name": "HSE06, without phonons or spin–orbit coupling, but for the values that name the coupling", "program": "dft"}, "notes": ["Coordinates of k are in the reciprocal axes of the conventional cell."], "structure": {"cell": {"a": 4.997, "c": 26.132}, "sites": [["Cs", "2a", 0, 0, 0], ["Rb", "4e", 0, 0, 0.1833], ["Mg", "4e", 0, 0, 0.4016], ["Cl", "2b", 0, 0, 0.5], ["Cl", "4e", 0, 0, 0.3071], ["Cl", "8g", 0, 0.5, 0.0967]], "relaxed_in": "r²SCAN+rVV10", "starting_structure": "a calculated one from the Alexandria database"}, "values": {"band_gap_eV": 6.08, "gap_type": "indirect", "valence_top_at": "zone-boundary point k = (0.5, 0.5, 0)", "conduction_bottom_at": "Γ", "least_direct_gap_eV": 6.32, "least_direct_gap_at": "Γ", "band_gap_with_spin_orbit_eV": 6.07}, "ground_state": {"method": "r²SCAN+rVV10", "program": "dft", "energy_above_hull_meV_per_atom": 5, "band_gap_eV": 5.45, "magnetic_order": "none"}, "notes_on_the_results": {"notes": ["The gap with spin–orbit coupling is HSE06's, less the 0.01 eV that the coupling takes from the gap in r²SCAN on this structure."], "on_the_method": {"known_error": "In our tests on 19 halides to which it gave over 6 eV, HSE06 was 2 eV narrower than the measured gap on average."}}, "run_times": {"this_property": ["HSE06 single point with band energies (12 atoms, 25 k-points, bands at 5 k-points): 19 s on 16 vCPUs (Intel Xeon).", "r²SCAN single point, 2 runs (12 atoms): 5 s (49 k-points) and 7 s (128 k-points) on 4 vCPUs (AMD EPYC).", "r²SCAN single point with band energies, 2 runs (12 atoms, 49 k-points): 9 s (bands at 49 k-points) and 12 s (bands at 14 k-points) on 4 vCPUs.", "r²SCAN+SOC single point with band energies (12 atoms, 49 k-points, with a search for the band edges over many further k-points): 15 s on 16 vCPUs (Intel Xeon).", "Together these used 11 vCPU-minutes.", "Of these, the runs added for a study of the band edges with spin–orbit coupling (methods run: r²SCAN, r²SCAN+SOC) used 6.2 vCPU-minutes.", "A calculation may also rest on runs that weren't added for it."]}}